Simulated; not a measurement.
{"material": "amorphous Al₀.₇Nb₀.₃O₁.₈ on GaN", "family": "amorphous insulators on GaN and silicon carbide", "design": {"channel": "GaN", "host": "Al", "guest": "Nb", "share": 0.3, "nitrogen": 0}, "what": "one periodic stack of amorphous Al₀.₇Nb₀.₃O₁.₈ and GaN(0001), with two interfaces", "formula": "Al28Ga120Nb12H18N120O81", "method": "Quenched from the melt with the learned potential PET-MAD, and partly relaxed in r²SCAN with the channel's inner planes held. The barriers use this stack's line-up, HSE06 edges for the channel, and dielectric-dependent PBE0 edges for the vibrating glass. The channel is two mirrored halves, whose backs are capped with hydrogen and face each other across a gap.", "check_against_measurements": {"summary": "Barriers for holes were compared with 18 photoemission values from three groups, mostly of simple oxides on GaN. A change of insulator within one group's values was 0.63 eV off, against 1.03 eV for predicting no change, but among the metal oxides alone it was hardly better than predicting no change. Barriers for electrons failed the same check (1.6 eV off, no better than no change), and oxynitrides, the interface's own dipole and the other properties are unchecked.", "properties": {"barrier for holes": {"bar": "missed, with an error in a change of 0.63 eV, where 0.5 was allowed and predicting no change gives 1.03", "least_change_taken_as_resolved": "0.65 eV"}}, "failed": {"barrier for electrons": "an error in a change of 1.63 eV, against a bar of 0.50 and 1.60 for predicting no change"}}, "known_limit": "Against 12 measured cases on GaN and SiC, ten of this method's conduction edges were within about 0.8 eV, as often high as low. MgO's was about 3 eV too low, and that of an oxide of Al and Ti 1.5 eV too high. So a change in the barrier for electrons between insulators was no better than predicting none.", "caveats": ["By our own rule, a cell is partly crystallised if its cations' strongest Bragg peak is over half a perfect crystal's. Glassy ones have 0.15 to 0.4 of it, and some lie between.", "The hybrid's gaps of these glasses can miss those of real films by about 2 eV either way. Silica's is 9.9 eV against a measured 8.9 (Afanas'ev and Stesmans, 2000), and MgO's barriers on GaN are 2.3 eV for holes and 0.1 for electrons, against a measured 1.2 and 2.8 (Supardan and colleagues, 2019)."], "against_photoemission": "This very pair wasn't compared. In the check's Al₂O₃ on GaN, the insulator's conduction edge over the channel's valence edge is 0.13 eV above the median of 3 series of measurements (whose values span 0.8 eV), and the barrier for holes is within 0.1 eV of the median of 2 series of measurements (whose values span 0.8 eV). This design may miss by another amount.", "quench_ps": 13.8, "partly_crystallised": false, "strongest_bragg_peak_of_the_cations": 0.195, "barriers_ev": {"electrons": 1.273, "holes": 1.568}, "r2scan_gap_at_one_k_point_ev": 2.258, "largest_force_left_ev_angstrom": 0.097, "structure_from_learned_potential": {"lattice_angstrom": [[9.567, 5.524, 0.0], [-9.567, 5.524, 0.0], [0.0, 0.0, 45.681]], "sites_fractional": [["Ga", 0.0014, 0.505, 0.6171], ["Ga", 0.1687, 0.8362, 0.6129], ["Ga", 0.0035, 0.9977, 0.6067], ["Ga", 0.1717, 0.3343, 0.6144], ["Ga", 0.3358, 0.6653, 0.6173], ["Ga", 0.341, 0.167, 0.615], ["Ga", 0.4986, 0.4993, 0.611], ["Ga", 0.6681, 0.8335, 0.6122], ["Ga", 0.5067, 0.0018, 0.6151], ["Ga", 0.6753, 0.3396, 0.6141], ["Ga", 0.8305, 0.6642, 0.6148], ["Ga", 0.8371, 0.1649, 0.6159], ["N", 0.1703, 0.6692, 0.6016], ["N", 0.3412, 0.0023, 0.6005], ["N", 0.1724, 0.1635, 0.5996], ["N", 0.3327, 0.5015, 0.5991], ["N", 0.5007, 0.8349, 0.6007], ["N", 0.5045, 0.3335, 0.5996], ["N", 0.6655, 0.6671, 0.5987], ["N", 0.8366, 0.0, 0.5993], ["N", 0.6725, 0.1683, 0.6009], ["N", 0.8368, 0.5032, 0.5995], ["N", 0.9976, 0.8284, 0.5989], ["N", 0.0021, 0.3344, 0.6023], ["Ga", 0.1672, 0.666, 0.5584], ["Ga", 0.3351, 0.0008, 0.5576], ["Ga", 0.1693, 0.1682, 0.5567], ["Ga", 0.3331, 0.5011, 0.5572], ["Ga", 0.4987, 0.833, 0.5579], ["Ga", 0.501, 0.3332, 0.5572], ["Ga", 0.6669, 0.6667, 0.5568], ["Ga", 0.8323, 0.0003, 0.5564], ["Ga", 0.6673, 0.1668, 0.5579], ["Ga", 0.834, 0.5003, 0.5575], ["Ga", 0.9991, 0.8306, 0.5563], ["Ga", 0.0001, 0.3339, 0.5587], ["N", 0.0, 0.5, 0.5433], ["N", 0.1667, 0.8333, 0.5433], ["N", 0.0, 0.0, 0.5433], ["N", 0.1667, 0.3333, 0.5433], ["N", 0.3333, 0.6667, 0.5433], ["N", 0.3333, 0.1667, 0.5433], ["N", 0.5, 0.5, 0.5433], ["N", 0.6667, 0.8333, 0.5433], ["N", 0.5, 0.0, 0.5433], ["N", 0.6667, 0.3333, 0.5433], ["N", 0.8333, 0.6667, 0.5433], ["N", 0.8333, 0.1667, 0.5433], ["Ga", 0.0, 0.5, 0.5005], ["Ga", 0.1667, 0.8333, 0.5005], ["Ga", 0.0, 0.0, 0.5005], ["Ga", 0.1667, 0.3333, 0.5005], ["Ga", 0.3333, 0.6667, 0.5005], ["Ga", 0.3333, 0.1667, 0.5005], ["Ga", 0.5, 0.5, 0.5005], ["Ga", 0.6667, 0.8333, 0.5005], ["Ga", 0.5, 0.0, 0.5005], ["Ga", 0.6667, 0.3333, 0.5005], ["Ga", 0.8333, 0.6667, 0.5005], ["Ga", 0.8333, 0.1667, 0.5005], ["N", 0.1667, 0.6667, 0.4865], ["N", 0.3333, 1.0, 0.4865], ["N", 0.1667, 0.1667, 0.4865], ["N", 0.3333, 0.5, 0.4865], ["N", 0.5, 0.8333, 0.4865], ["N", 0.5, 0.3333, 0.4865], ["N", 0.6667, 0.6667, 0.4865], ["N", 0.8333, 1.0, 0.4865], ["N", 0.6667, 0.1667, 0.4865], ["N", 0.8333, 0.5, 0.4865], ["N", 0.0, 0.8333, 0.4865], ["N", 1.0, 0.3333, 0.4865], ["Ga", 0.1667, 0.6667, 0.4436], ["Ga", 0.3333, 1.0, 0.4436], ["Ga", 0.1667, 0.1667, 0.4436], ["Ga", 0.3333, 0.5, 0.4436], ["Ga", 0.5, 0.8333, 0.4436], ["Ga", 0.5, 0.3333, 0.4436], ["Ga", 0.6667, 0.6667, 0.4436], ["Ga", 0.8333, 1.0, 0.4436], ["Ga", 0.6667, 0.1667, 0.4436], ["Ga", 0.8333, 0.5, 0.4436], ["Ga", 0.0, 0.8333, 0.4436], ["Ga", 1.0, 0.3333, 0.4436], ["N", 0.0, 0.5, 0.4296], ["N", 0.1667, 0.8333, 0.4296], ["N", 0.0, 0.0, 0.4296], ["N", 0.1667, 0.3333, 0.4296], ["N", 0.3333, 0.6667, 0.4296], ["N", 0.3333, 0.1667, 0.4296], ["N", 0.5, 0.5, 0.4296], ["N", 0.6667, 0.8333, 0.4296], ["N", 0.5, 0.0, 0.4296], ["N", 0.6667, 0.3333, 0.4296], ["N", 0.8333, 0.6667, 0.4296], ["N", 0.8333, 0.1667, 0.4296], ["Ga", 0.0, 0.5, 0.3868], ["Ga", 0.1667, 0.8333, 0.3868], ["Ga", 0.0, 0.0, 0.3868], ["Ga", 0.1667, 0.3333, 0.3868], ["Ga", 0.3333, 0.6667, 0.3868], ["Ga", 0.3333, 0.1667, 0.3868], ["Ga", 0.5, 0.5, 0.3868], ["Ga", 0.6667, 0.8333, 0.3868], ["Ga", 0.5, 0.0, 0.3868], ["Ga", 0.6667, 0.3333, 0.3868], ["Ga", 0.8333, 0.6667, 0.3868], ["Ga", 0.8333, 0.1667, 0.3868], ["N", 0.1667, 0.6667, 0.3728], ["N", 0.3333, 1.0, 0.3728], ["N", 0.1667, 0.1667, 0.3728], ["N", 0.3333, 0.5, 0.3728], ["N", 0.5, 0.8333, 0.3728], ["N", 0.5, 0.3333, 0.3728], ["N", 0.6667, 0.6667, 0.3728], ["N", 0.8333, 1.0, 0.3728], ["N", 0.6667, 0.1667, 0.3728], ["N", 0.8333, 0.5, 0.3728], ["N", 0.0, 0.8333, 0.3728], ["N", 1.0, 0.3333, 0.3728], ["H", 0.3333, 1.0, 0.3504], ["H", 0.1667, 0.1667, 0.3504], ["H", 0.3333, 0.5, 0.3504], ["H", 0.5, 0.8333, 0.3504], ["H", 0.6667, 0.6667, 0.3504], ["H", 0.6667, 0.1667, 0.3504], ["H", 0.8333, 0.5, 0.3504], ["H", 0.0, 0.8333, 0.3504], ["H", 1.0, 0.3333, 0.3504], ["Ga", 0.9923, 0.5015, 0.9995], ["Ga", 0.1629, 0.8364, 0.0014], ["Ga", 0.9951, 1.0, 0.0015], ["Ga", 0.1614, 0.3395, 0.002], ["Ga", 0.3292, 0.6721, 0.0015], ["Ga", 0.3307, 0.1708, 0.0007], ["Ga", 0.4935, 0.4984, 0.9972], ["Ga", 0.6617, 0.8316, 0.9983], ["Ga", 0.4992, 0.0041, 0.0012], ["Ga", 0.6643, 0.331, 0.9982], ["Ga", 0.8213, 0.6618, 0.9984], ["Ga", 0.8275, 0.1647, 0.0004], ["N", 0.1613, 0.6696, 0.0151], ["N", 0.3316, 0.0048, 0.0148], ["N", 0.1614, 0.1694, 0.0145], ["N", 0.333, 0.5051, 0.0142], ["N", 0.4987, 0.8357, 0.0139], ["N", 0.4981, 0.3363, 0.0129], ["N", 0.6568, 0.6639, 0.0133], ["N", 0.8287, 0.9978, 0.0142], ["N", 0.6645, 0.1663, 0.0153], ["N", 0.8265, 0.5002, 0.0136], ["N", 0.9916, 0.8298, 0.0132], ["N", 0.9923, 0.3326, 0.0143], ["Ga", 0.1658, 0.6667, 0.0572], ["Ga", 0.3337, 0.0009, 0.0572], ["Ga", 0.1661, 0.167, 0.0571], ["Ga", 0.3348, 0.5011, 0.0568], ["Ga", 0.5007, 0.8338, 0.0567], ["Ga", 0.5007, 0.3346, 0.056], ["Ga", 0.665, 0.6661, 0.056], ["Ga", 0.8322, 0.9996, 0.0567], ["Ga", 0.6667, 0.167, 0.0571], ["Ga", 0.8323, 0.5, 0.0561], ["Ga", 0.9982, 0.8319, 0.0565], ["Ga", 0.9985, 0.3332, 0.0568], ["N", 0.0, 0.5, 0.0709], ["N", 0.1667, 0.8333, 0.0709], ["N", 0.0, 0.0, 0.0709], ["N", 0.1667, 0.3333, 0.0709], ["N", 0.3333, 0.6667, 0.0709], ["N", 0.3333, 0.1667, 0.0709], ["N", 0.5, 0.5, 0.0709], ["N", 0.6667, 0.8333, 0.0709], ["N", 0.5, 0.0, 0.0709], ["N", 0.6667, 0.3333, 0.0709], ["N", 0.8333, 0.6667, 0.0709], ["N", 0.8333, 0.1667, 0.0709], ["Ga", 0.0, 0.5, 0.1137], ["Ga", 0.1667, 0.8333, 0.1137], ["Ga", 0.0, 0.0, 0.1137], ["Ga", 0.1667, 0.3333, 0.1137], ["Ga", 0.3333, 0.6667, 0.1137], ["Ga", 0.3333, 0.1667, 0.1137], ["Ga", 0.5, 0.5, 0.1137], ["Ga", 0.6667, 0.8333, 0.1137], ["Ga", 0.5, 0.0, 0.1137], ["Ga", 0.6667, 0.3333, 0.1137], ["Ga", 0.8333, 0.6667, 0.1137], ["Ga", 0.8333, 0.1667, 0.1137], ["N", 0.1667, 0.6667, 0.1277], ["N", 0.3333, 1.0, 0.1277], ["N", 0.1667, 0.1667, 0.1277], ["N", 0.3333, 0.5, 0.1277], ["N", 0.5, 0.8333, 0.1277], ["N", 0.5, 0.3333, 0.1277], ["N", 0.6667, 0.6667, 0.1277], ["N", 0.8333, 1.0, 0.1277], ["N", 0.6667, 0.1667, 0.1277], ["N", 0.8333, 0.5, 0.1277], ["N", 0.0, 0.8333, 0.1277], ["N", 1.0, 0.3333, 0.1277], ["Ga", 0.1667, 0.6667, 0.1706], ["Ga", 0.3333, 1.0, 0.1706], ["Ga", 0.1667, 0.1667, 0.1706], ["Ga", 0.3333, 0.5, 0.1706], ["Ga", 0.5, 0.8333, 0.1706], ["Ga", 0.5, 0.3333, 0.1706], ["Ga", 0.6667, 0.6667, 0.1706], ["Ga", 0.8333, 1.0, 0.1706], ["Ga", 0.6667, 0.1667, 0.1706], ["Ga", 0.8333, 0.5, 0.1706], ["Ga", 0.0, 0.8333, 0.1706], ["Ga", 1.0, 0.3333, 0.1706], ["N", 0.0, 0.5, 0.1846], ["N", 0.1667, 0.8333, 0.1846], ["N", 0.0, 0.0, 0.1846], ["N", 0.1667, 0.3333, 0.1846], ["N", 0.3333, 0.6667, 0.1846], ["N", 0.3333, 0.1667, 0.1846], ["N", 0.5, 0.5, 0.1846], ["N", 0.6667, 0.8333, 0.1846], ["N", 0.5, 0.0, 0.1846], ["N", 0.6667, 0.3333, 0.1846], ["N", 0.8333, 0.6667, 0.1846], ["N", 0.8333, 0.1667, 0.1846], ["Ga", 0.0, 0.5, 0.2274], ["Ga", 0.1667, 0.8333, 0.2274], ["Ga", 0.0, 0.0, 0.2274], ["Ga", 0.1667, 0.3333, 0.2274], ["Ga", 0.3333, 0.6667, 0.2274], ["Ga", 0.3333, 0.1667, 0.2274], ["Ga", 0.5, 0.5, 0.2274], ["Ga", 0.6667, 0.8333, 0.2274], ["Ga", 0.5, 0.0, 0.2274], ["Ga", 0.6667, 0.3333, 0.2274], ["Ga", 0.8333, 0.6667, 0.2274], ["Ga", 0.8333, 0.1667, 0.2274], ["N", 0.1667, 0.6667, 0.2414], ["N", 0.3333, 1.0, 0.2414], ["N", 0.1667, 0.1667, 0.2414], ["N", 0.3333, 0.5, 0.2414], ["N", 0.5, 0.8333, 0.2414], ["N", 0.5, 0.3333, 0.2414], ["N", 0.6667, 0.6667, 0.2414], ["N", 0.8333, 1.0, 0.2414], ["N", 0.6667, 0.1667, 0.2414], ["N", 0.8333, 0.5, 0.2414], ["N", 0.0, 0.8333, 0.2414], ["N", 1.0, 0.3333, 0.2414], ["H", 0.3333, 1.0, 0.2638], ["H", 0.1667, 0.1667, 0.2638], ["H", 0.3333, 0.5, 0.2638], ["H", 0.5, 0.8333, 0.2638], ["H", 0.6667, 0.6667, 0.2638], ["H", 0.6667, 0.1667, 0.2638], ["H", 0.8333, 0.5, 0.2638], ["H", 0.0, 0.8333, 0.2638], ["H", 1.0, 0.3333, 0.2638], ["Al", 0.3896, 0.3367, 0.7896], ["Nb", 0.1438, 0.7533, 0.7821], ["O", 0.9829, 0.5601, 0.8794], ["O", 0.9766, 0.9932, 0.8052], ["O", 0.6584, 0.8241, 0.6531], ["O", 0.0103, 0.5093, 0.9607], ["O", 0.466, 0.4752, 0.9544], ["O", 0.5361, 0.0265, 0.6576], ["O", 0.1876, 0.3884, 0.9622], ["O", 0.1231, 0.3473, 0.7673], ["O", 0.4939, 0.997, 0.9599], ["Al", 0.1563, 0.0211, 0.9452], ["O", 0.3808, 0.9314, 0.8557], ["Nb", 0.5559, 0.9723, 0.8422], ["O", 0.7559, 0.0528, 0.7071], ["O", 0.7968, 0.1209, 0.9602], ["Nb", 0.2443, 0.9717, 0.8735], ["O", 0.8096, 0.3951, 0.806], ["O", 0.0775, 0.5508, 0.7712], ["O", 0.574, 0.8697, 0.8783], ["O", 0.0444, 0.1381, 0.8587], ["O", 0.9927, 0.998, 0.9595], ["Al", 0.9325, 0.8897, 0.7683], ["O", 0.4989, 0.4997, 0.652], ["O", 0.1865, 0.9819, 0.9106], ["Al", 0.4113, 0.5577, 0.8628], ["O", 0.6706, 0.1481, 0.9072], ["Al", 0.6554, 0.1478, 0.9444], ["Nb", 0.111, 0.5032, 0.8718], ["O", 0.189, 0.5316, 0.9103], ["Nb", 0.8971, 0.7755, 0.8307], ["Nb", 0.4509, 0.8758, 0.7714], ["Al", 0.2911, 0.3295, 0.9437], ["O", 0.8057, 0.5185, 0.7085], ["O", 0.2963, 0.5614, 0.72], ["Al", 0.8098, 0.674, 0.7139], ["O", 0.7935, 0.6641, 0.653], ["O", 0.9675, 0.3071, 0.8861], ["Al", 0.4901, 0.6635, 0.7993], ["Nb", 0.6469, 0.6154, 0.9286], ["O", 0.3241, 0.91, 0.7936], ["O", 0.8694, 0.0381, 0.9078], ["O", 0.2607, 0.3954, 0.8639], ["O", 0.3269, 0.6649, 0.7936], ["O", 0.3365, 0.8363, 0.9098], ["O", 0.9839, 0.5281, 0.6553], ["Al", 0.9026, 0.0612, 0.8332], ["O", 0.5486, 0.7614, 0.762], ["O", 0.2014, 0.3087, 0.6515], ["O", 0.2973, 0.7659, 0.7482], ["O", 0.0774, 0.8791, 0.8551], ["Nb", 0.2051, 0.1761, 0.7243], ["O", 0.1946, 0.8884, 0.9616], ["Al", 0.0755, 0.1723, 0.7861], ["O", 0.8013, 0.8021, 0.7401], ["Nb", 0.1519, 0.8683, 0.6883], ["Nb", 0.9552, 0.3765, 0.7947], ["O", 0.5816, 0.2057, 0.7076], ["O", 0.5894, 0.1314, 0.8234], ["O", 0.5313, 0.8216, 0.7025], ["Nb", 0.2565, 0.5353, 0.7595], ["O", 0.3977, 0.2056, 0.6553], ["O", 0.5164, 0.6114, 0.8327], ["O", 0.6438, 0.6553, 0.7026], ["Al", 0.0287, 0.1873, 0.8951], ["O", 0.6867, 0.503, 0.9054], ["O", 0.3525, 0.6579, 0.656], ["O", 0.8236, 0.1081, 0.6547], ["O", 0.6899, 0.3325, 0.655], ["O", 0.8226, 0.7421, 0.7944], ["O", 0.3448, 0.3296, 0.7045], ["O", 0.5542, 0.867, 0.8102], ["O", 0.6833, 0.8329, 0.9582], ["O", 0.0601, 0.4485, 0.8302], ["O", 0.3071, 0.6496, 0.863], ["O", 0.9736, 0.7968, 0.6998], ["Al", 0.6419, 0.6591, 0.6645], ["O", 0.5237, 0.3451, 0.8099], ["Al", 0.8315, 0.9873, 0.9455], ["O", 0.3045, 0.6931, 0.9613], ["O", 0.3131, 0.2322, 0.7584], ["Al", 0.5391, 0.1871, 0.6702], ["Al", 0.8, 0.5069, 0.8776], ["O", 0.0572, 0.8276, 0.7612], ["Al", 0.1619, 0.5263, 0.9475], ["O", 0.0382, 0.7151, 0.8146], ["Al", 0.8439, 0.4446, 0.6791], ["Al", 0.6462, 0.3124, 0.8245], ["Al", 0.2217, 0.2385, 0.8479], ["Al", 0.3501, 0.6963, 0.6923], ["O", 0.7643, 0.6336, 0.9594], ["O", 0.6591, 0.2902, 0.9604], ["O", 0.4048, 0.4997, 0.7772], ["Al", 0.6446, 0.9558, 0.6744], ["O", 0.8693, 0.31, 0.697], ["O", 0.2429, 0.0391, 0.7089], ["O", 0.7668, 0.0876, 0.8539], ["O", 0.291, 0.1809, 0.961], ["O", 0.1718, 0.2263, 0.9167], ["O", 0.4731, 0.6169, 0.9001], ["Nb", 0.7199, 0.1894, 0.7276], ["Al", 0.7819, 0.2246, 0.8787], ["Al", 0.747, 0.8988, 0.8836], ["O", 0.2271, 0.2497, 0.8098], ["O", 0.0593, 0.1821, 0.7025], ["Al", 0.6312, 0.7724, 0.7279], ["O", 0.16, 0.908, 0.6489], ["O", 0.0383, 0.0676, 0.7542], ["Al", 0.408, 0.7407, 0.8952], ["O", 0.936, 0.1926, 0.8047], ["O", 0.309, 0.1506, 0.8606], ["O", 0.2378, 0.7669, 0.6939], ["O", 0.7915, 0.615, 0.8507], ["O", 0.8168, 0.8856, 0.8495], ["Al", 0.357, 0.3445, 0.6671], ["O", 0.7524, 0.7741, 0.9066], ["Al", 0.9193, 0.1852, 0.6873], ["O", 0.7282, 0.339, 0.8614], ["O", 0.836, 0.288, 0.7574], ["O", 0.5807, 0.0398, 0.7532], ["Al", 0.3302, 0.8583, 0.9466]]}, "structure_after_r2scan": {"lattice_angstrom": [[9.567, 5.524, 0.0], [-9.567, 5.524, 0.0], [0.0, 0.0, 45.681]], "sites_fractional": [["Ga", 0.0013, 0.5021, 0.6173], ["Ga", 0.1697, 0.834, 0.6129], ["Ga", 0.0035, 0.9972, 0.6072], ["Ga", 0.172, 0.3324, 0.6149], ["Ga", 0.3352, 0.6636, 0.6175], ["Ga", 0.3416, 0.1652, 0.6152], ["Ga", 0.4979, 0.4967, 0.6116], ["Ga", 0.668, 0.8308, 0.6124], ["Ga", 0.5064, 0.9992, 0.6153], ["Ga", 0.6757, 0.3374, 0.6148], ["Ga", 0.8303, 0.6617, 0.6145], ["Ga", 0.8365, 0.1623, 0.6158], ["N", 0.1697, 0.6665, 0.6016], ["N", 0.3413, 0.0008, 0.6006], ["N", 0.1731, 0.1624, 0.5999], ["N", 0.333, 0.5001, 0.5995], ["N", 0.501, 0.8329, 0.6008], ["N", 0.5052, 0.3321, 0.6], ["N", 0.6648, 0.6645, 0.5988], ["N", 0.836, 0.9975, 0.5992], ["N", 0.6719, 0.1664, 0.6011], ["N", 0.8367, 0.5004, 0.5998], ["N", 0.9987, 0.8279, 0.5995], ["N", 0.0024, 0.3318, 0.6024], ["Ga", 0.1671, 0.6655, 0.5585], ["Ga", 0.3353, 0.0008, 0.5577], ["Ga", 0.1694, 0.1681, 0.5568], ["Ga", 0.3331, 0.5009, 0.5574], ["Ga", 0.4987, 0.8329, 0.558], ["Ga", 0.5014, 0.3333, 0.5574], ["Ga", 0.6665, 0.6663, 0.5568], ["Ga", 0.8323, 0.0001, 0.5564], ["Ga", 0.6672, 0.1668, 0.5581], ["Ga", 0.8339, 0.4997, 0.5577], ["Ga", 0.9992, 0.8307, 0.5566], ["Ga", 0.0002, 0.3337, 0.5588], ["N", 0.0, 0.5, 0.5433], ["N", 0.1667, 0.8333, 0.5433], ["N", 0.0, 0.0, 0.5433], ["N", 0.1667, 0.3333, 0.5433], ["N", 0.3333, 0.6667, 0.5433], ["N", 0.3333, 0.1667, 0.5433], ["N", 0.5, 0.5, 0.5433], ["N", 0.6667, 0.8333, 0.5433], ["N", 0.5, 0.0, 0.5433], ["N", 0.6667, 0.3333, 0.5433], ["N", 0.8333, 0.6667, 0.5433], ["N", 0.8333, 0.1667, 0.5433], ["Ga", 0.0, 0.5, 0.5005], ["Ga", 0.1667, 0.8333, 0.5005], ["Ga", 0.0, 0.0, 0.5005], ["Ga", 0.1667, 0.3333, 0.5005], ["Ga", 0.3333, 0.6667, 0.5005], ["Ga", 0.3333, 0.1667, 0.5005], ["Ga", 0.5, 0.5, 0.5005], ["Ga", 0.6667, 0.8333, 0.5005], ["Ga", 0.5, 0.0, 0.5005], ["Ga", 0.6667, 0.3333, 0.5005], ["Ga", 0.8333, 0.6667, 0.5005], ["Ga", 0.8333, 0.1667, 0.5005], ["N", 0.1667, 0.6667, 0.4865], ["N", 0.3333, 1.0, 0.4865], ["N", 0.1667, 0.1667, 0.4865], ["N", 0.3333, 0.5, 0.4865], ["N", 0.5, 0.8333, 0.4865], ["N", 0.5, 0.3333, 0.4865], ["N", 0.6667, 0.6667, 0.4865], ["N", 0.8333, 1.0, 0.4865], ["N", 0.6667, 0.1667, 0.4865], ["N", 0.8333, 0.5, 0.4865], ["N", 0.0, 0.8333, 0.4865], ["N", 1.0, 0.3333, 0.4865], ["Ga", 0.1667, 0.6667, 0.4436], ["Ga", 0.3333, 1.0, 0.4436], ["Ga", 0.1667, 0.1667, 0.4436], ["Ga", 0.3333, 0.5, 0.4436], ["Ga", 0.5, 0.8333, 0.4436], ["Ga", 0.5, 0.3333, 0.4436], ["Ga", 0.6667, 0.6667, 0.4436], ["Ga", 0.8333, 1.0, 0.4436], ["Ga", 0.6667, 0.1667, 0.4436], ["Ga", 0.8333, 0.5, 0.4436], ["Ga", 0.0, 0.8333, 0.4436], ["Ga", 1.0, 0.3333, 0.4436], ["N", 0.0, 0.5, 0.4296], ["N", 0.1667, 0.8333, 0.4296], ["N", 0.0, 0.0, 0.4296], ["N", 0.1667, 0.3333, 0.4296], ["N", 0.3333, 0.6667, 0.4296], ["N", 0.3333, 0.1667, 0.4296], ["N", 0.5, 0.5, 0.4296], ["N", 0.6667, 0.8333, 0.4296], ["N", 0.5, 0.0, 0.4296], ["N", 0.6667, 0.3333, 0.4296], ["N", 0.8333, 0.6667, 0.4296], ["N", 0.8333, 0.1667, 0.4296], ["Ga", 0.0, 0.5, 0.3868], ["Ga", 0.1667, 0.8333, 0.3868], ["Ga", 0.0, 0.0, 0.3868], ["Ga", 0.1667, 0.3333, 0.3868], ["Ga", 0.3333, 0.6667, 0.3868], ["Ga", 0.3333, 0.1667, 0.3868], ["Ga", 0.5, 0.5, 0.3868], ["Ga", 0.6667, 0.8333, 0.3868], ["Ga", 0.5, 0.0, 0.3868], ["Ga", 0.6667, 0.3333, 0.3868], ["Ga", 0.8333, 0.6667, 0.3868], ["Ga", 0.8333, 0.1667, 0.3868], ["N", 0.1667, 0.6667, 0.3728], ["N", 0.3333, 1.0, 0.3728], ["N", 0.1667, 0.1667, 0.3728], ["N", 0.3333, 0.5, 0.3728], ["N", 0.5, 0.8333, 0.3728], ["N", 0.5, 0.3333, 0.3728], ["N", 0.6667, 0.6667, 0.3728], ["N", 0.8333, 1.0, 0.3728], ["N", 0.6667, 0.1667, 0.3728], ["N", 0.8333, 0.5, 0.3728], ["N", 0.0, 0.8333, 0.3728], ["N", 1.0, 0.3333, 0.3728], ["H", 0.3333, 1.0, 0.3504], ["H", 0.1667, 0.1667, 0.3504], ["H", 0.3333, 0.5, 0.3504], ["H", 0.5, 0.8333, 0.3504], ["H", 0.6667, 0.6667, 0.3504], ["H", 0.6667, 0.1667, 0.3504], ["H", 0.8333, 0.5, 0.3504], ["H", 0.0, 0.8333, 0.3504], ["H", 1.0, 0.3333, 0.3504], ["Ga", 0.995, 0.5024, 0.9989], ["Ga", 0.1647, 0.8384, 0.0007], ["Ga", 0.9979, 0.0011, 0.0018], ["Ga", 0.1639, 0.3404, 0.0015], ["Ga", 0.3315, 0.6744, 0.0013], ["Ga", 0.3333, 0.1708, 0.0012], ["Ga", 0.4966, 0.4995, 0.9976], ["Ga", 0.6639, 0.8317, 0.9984], ["Ga", 0.5004, 0.0043, 0.001], ["Ga", 0.6662, 0.3315, 0.9979], ["Ga", 0.8239, 0.6628, 0.9985], ["Ga", 0.8293, 0.1648, 0.0007], ["N", 0.1632, 0.6711, 0.0147], ["N", 0.3337, 0.0049, 0.0148], ["N", 0.1641, 0.1711, 0.0145], ["N", 0.3348, 0.5066, 0.0138], ["N", 0.501, 0.8368, 0.0138], ["N", 0.5007, 0.337, 0.0131], ["N", 0.6595, 0.6645, 0.0134], ["N", 0.8307, 0.9982, 0.0144], ["N", 0.6658, 0.1664, 0.0151], ["N", 0.8292, 0.5006, 0.0132], ["N", 0.9937, 0.8307, 0.0132], ["N", 0.9949, 0.3335, 0.0139], ["Ga", 0.1657, 0.6669, 0.0569], ["Ga", 0.3338, 0.0007, 0.0572], ["Ga", 0.1664, 0.1674, 0.0571], ["Ga", 0.3349, 0.5014, 0.0567], ["Ga", 0.5009, 0.834, 0.0566], ["Ga", 0.5012, 0.3347, 0.0561], ["Ga", 0.6653, 0.6661, 0.0561], ["Ga", 0.8324, 0.9996, 0.0568], ["Ga", 0.6666, 0.167, 0.057], ["Ga", 0.8327, 0.4999, 0.056], ["Ga", 0.9986, 0.8319, 0.0565], ["Ga", 0.9989, 0.3334, 0.0567], ["N", 0.0, 0.5, 0.0709], ["N", 0.1667, 0.8333, 0.0709], ["N", 0.0, 0.0, 0.0709], ["N", 0.1667, 0.3333, 0.0709], ["N", 0.3333, 0.6667, 0.0709], ["N", 0.3333, 0.1667, 0.0709], ["N", 0.5, 0.5, 0.0709], ["N", 0.6667, 0.8333, 0.0709], ["N", 0.5, 0.0, 0.0709], ["N", 0.6667, 0.3333, 0.0709], ["N", 0.8333, 0.6667, 0.0709], ["N", 0.8333, 0.1667, 0.0709], ["Ga", 0.0, 0.5, 0.1137], ["Ga", 0.1667, 0.8333, 0.1137], ["Ga", 0.0, 0.0, 0.1137], ["Ga", 0.1667, 0.3333, 0.1137], ["Ga", 0.3333, 0.6667, 0.1137], ["Ga", 0.3333, 0.1667, 0.1137], ["Ga", 0.5, 0.5, 0.1137], ["Ga", 0.6667, 0.8333, 0.1137], ["Ga", 0.5, 0.0, 0.1137], ["Ga", 0.6667, 0.3333, 0.1137], ["Ga", 0.8333, 0.6667, 0.1137], ["Ga", 0.8333, 0.1667, 0.1137], ["N", 0.1667, 0.6667, 0.1277], ["N", 0.3333, 1.0, 0.1277], ["N", 0.1667, 0.1667, 0.1277], ["N", 0.3333, 0.5, 0.1277], ["N", 0.5, 0.8333, 0.1277], ["N", 0.5, 0.3333, 0.1277], ["N", 0.6667, 0.6667, 0.1277], ["N", 0.8333, 1.0, 0.1277], ["N", 0.6667, 0.1667, 0.1277], ["N", 0.8333, 0.5, 0.1277], ["N", 0.0, 0.8333, 0.1277], ["N", 1.0, 0.3333, 0.1277], ["Ga", 0.1667, 0.6667, 0.1706], ["Ga", 0.3333, 1.0, 0.1706], ["Ga", 0.1667, 0.1667, 0.1706], ["Ga", 0.3333, 0.5, 0.1706], ["Ga", 0.5, 0.8333, 0.1706], ["Ga", 0.5, 0.3333, 0.1706], ["Ga", 0.6667, 0.6667, 0.1706], ["Ga", 0.8333, 1.0, 0.1706], ["Ga", 0.6667, 0.1667, 0.1706], ["Ga", 0.8333, 0.5, 0.1706], ["Ga", 0.0, 0.8333, 0.1706], ["Ga", 1.0, 0.3333, 0.1706], ["N", 0.0, 0.5, 0.1846], ["N", 0.1667, 0.8333, 0.1846], ["N", 0.0, 0.0, 0.1846], ["N", 0.1667, 0.3333, 0.1846], ["N", 0.3333, 0.6667, 0.1846], ["N", 0.3333, 0.1667, 0.1846], ["N", 0.5, 0.5, 0.1846], ["N", 0.6667, 0.8333, 0.1846], ["N", 0.5, 0.0, 0.1846], ["N", 0.6667, 0.3333, 0.1846], ["N", 0.8333, 0.6667, 0.1846], ["N", 0.8333, 0.1667, 0.1846], ["Ga", 0.0, 0.5, 0.2274], ["Ga", 0.1667, 0.8333, 0.2274], ["Ga", 0.0, 0.0, 0.2274], ["Ga", 0.1667, 0.3333, 0.2274], ["Ga", 0.3333, 0.6667, 0.2274], ["Ga", 0.3333, 0.1667, 0.2274], ["Ga", 0.5, 0.5, 0.2274], ["Ga", 0.6667, 0.8333, 0.2274], ["Ga", 0.5, 0.0, 0.2274], ["Ga", 0.6667, 0.3333, 0.2274], ["Ga", 0.8333, 0.6667, 0.2274], ["Ga", 0.8333, 0.1667, 0.2274], ["N", 0.1667, 0.6667, 0.2414], ["N", 0.3333, 1.0, 0.2414], ["N", 0.1667, 0.1667, 0.2414], ["N", 0.3333, 0.5, 0.2414], ["N", 0.5, 0.8333, 0.2414], ["N", 0.5, 0.3333, 0.2414], ["N", 0.6667, 0.6667, 0.2414], ["N", 0.8333, 1.0, 0.2414], ["N", 0.6667, 0.1667, 0.2414], ["N", 0.8333, 0.5, 0.2414], ["N", 0.0, 0.8333, 0.2414], ["N", 1.0, 0.3333, 0.2414], ["H", 0.3333, 1.0, 0.2638], ["H", 0.1667, 0.1667, 0.2638], ["H", 0.3333, 0.5, 0.2638], ["H", 0.5, 0.8333, 0.2638], ["H", 0.6667, 0.6667, 0.2638], ["H", 0.6667, 0.1667, 0.2638], ["H", 0.8333, 0.5, 0.2638], ["H", 0.0, 0.8333, 0.2638], ["H", 1.0, 0.3333, 0.2638], ["Al", 0.3955, 0.324, 0.7908], ["Nb", 0.1419, 0.7401, 0.7804], ["O", 0.9916, 0.5509, 0.8794], ["O", 0.9943, 0.9839, 0.8062], ["O", 0.6573, 0.8167, 0.6532], ["O", 0.0158, 0.5076, 0.96], ["O", 0.473, 0.4758, 0.9549], ["O", 0.535, 0.0198, 0.6578], ["O", 0.1943, 0.3909, 0.9613], ["O", 0.1321, 0.3389, 0.7683], ["O", 0.4953, 0.9979, 0.9594], ["Al", 0.1594, 0.0348, 0.9436], ["O", 0.3811, 0.9125, 0.854], ["Nb", 0.5584, 0.955, 0.8442], ["O", 0.7538, 0.0405, 0.7068], ["O", 0.799, 0.1206, 0.9605], ["Nb", 0.2468, 0.9509, 0.8755], ["O", 0.8177, 0.3756, 0.8065], ["O", 0.0836, 0.537, 0.7719], ["O", 0.5712, 0.8559, 0.8802], ["O", 0.0547, 0.1276, 0.8604], ["O", 0.9952, 0.0016, 0.9601], ["Al", 0.9325, 0.8785, 0.7687], ["O", 0.495, 0.4944, 0.6528], ["O", 0.1766, 0.9696, 0.9104], ["Al", 0.4199, 0.5471, 0.8641], ["O", 0.6769, 0.1417, 0.9076], ["Al", 0.6587, 0.1471, 0.9446], ["Nb", 0.117, 0.4918, 0.8706], ["O", 0.2143, 0.553, 0.9103], ["Nb", 0.9031, 0.7652, 0.8311], ["Nb", 0.4528, 0.8619, 0.7741], ["Al", 0.3004, 0.3314, 0.9443], ["O", 0.8088, 0.5123, 0.7093], ["O", 0.301, 0.5491, 0.7202], ["Al", 0.8098, 0.6666, 0.7143], ["O", 0.7893, 0.6527, 0.6526], ["O", 0.9799, 0.301, 0.8877], ["Al", 0.498, 0.6503, 0.8003], ["Nb", 0.6544, 0.6118, 0.9282], ["O", 0.3207, 0.8977, 0.7929], ["O", 0.8742, 0.0327, 0.9087], ["O", 0.271, 0.3825, 0.867], ["O", 0.3349, 0.6513, 0.7953], ["O", 0.3342, 0.8385, 0.9083], ["O", 0.982, 0.5156, 0.6558], ["Al", 0.9165, 0.0509, 0.834], ["O", 0.5461, 0.7437, 0.7621], ["O", 0.2022, 0.3063, 0.6521], ["O", 0.3008, 0.7443, 0.7502], ["O", 0.0834, 0.8615, 0.8554], ["Nb", 0.1962, 0.162, 0.7248], ["O", 0.1977, 0.8945, 0.9613], ["Al", 0.0965, 0.1631, 0.7867], ["O", 0.8003, 0.7921, 0.7404], ["Nb", 0.1488, 0.8549, 0.6896], ["Nb", 0.963, 0.3594, 0.794], ["O", 0.5805, 0.1935, 0.7084], ["O", 0.5987, 0.1174, 0.8254], ["O", 0.529, 0.8108, 0.7027], ["Nb", 0.269, 0.5282, 0.7603], ["O", 0.398, 0.2005, 0.6557], ["O", 0.5236, 0.597, 0.8338], ["O", 0.6438, 0.6467, 0.7027], ["Al", 0.0358, 0.1766, 0.8962], ["O", 0.6963, 0.4987, 0.9055], ["O", 0.3477, 0.6604, 0.6563], ["O", 0.8219, 0.1022, 0.6543], ["O", 0.6885, 0.3255, 0.6558], ["O", 0.8238, 0.7358, 0.7949], ["O", 0.341, 0.3145, 0.7057], ["O", 0.5596, 0.853, 0.811], ["O", 0.6861, 0.8324, 0.9584], ["O", 0.0692, 0.4377, 0.8308], ["O", 0.3134, 0.6359, 0.8622], ["O", 0.9683, 0.7909, 0.6983], ["Al", 0.6417, 0.6522, 0.6648], ["O", 0.5331, 0.3274, 0.8089], ["Al", 0.8333, 0.987, 0.9463], ["O", 0.3092, 0.6994, 0.9608], ["O", 0.293, 0.214, 0.7613], ["Al", 0.5381, 0.1797, 0.671], ["Al", 0.8084, 0.4982, 0.8781], ["O", 0.0544, 0.813, 0.7592], ["Al", 0.17, 0.5308, 0.947], ["O", 0.0377, 0.7015, 0.8129], ["Al", 0.8433, 0.4345, 0.68], ["Al", 0.6549, 0.2976, 0.8253], ["Al", 0.2341, 0.2256, 0.8507], ["Al", 0.3466, 0.6861, 0.6934], ["O", 0.7714, 0.6353, 0.9594], ["O", 0.6633, 0.2907, 0.9602], ["O", 0.4143, 0.4873, 0.778], ["Al", 0.6395, 0.945, 0.6746], ["O", 0.8666, 0.2983, 0.6978], ["O", 0.239, 0.0276, 0.7099], ["O", 0.7763, 0.0724, 0.8564], ["O", 0.3001, 0.184, 0.9616], ["O", 0.174, 0.2087, 0.9194], ["O", 0.4779, 0.6061, 0.9013], ["Nb", 0.717, 0.1735, 0.7284], ["Al", 0.7917, 0.215, 0.8796], ["Al", 0.7511, 0.897, 0.8837], ["O", 0.2396, 0.2441, 0.8128], ["O", 0.0536, 0.1635, 0.7015], ["Al", 0.6307, 0.7632, 0.7281], ["O", 0.1692, 0.8939, 0.6503], ["O", 0.0303, 0.0555, 0.7544], ["Al", 0.3921, 0.7175, 0.8974], ["O", 0.9502, 0.1822, 0.8058], ["O", 0.3173, 0.1324, 0.8627], ["O", 0.2283, 0.7495, 0.6978], ["O", 0.7994, 0.6028, 0.8505], ["O", 0.8242, 0.8757, 0.8501], ["Al", 0.3555, 0.3369, 0.6682], ["O", 0.7558, 0.7693, 0.9061], ["Al", 0.9151, 0.1738, 0.6872], ["O", 0.7391, 0.3295, 0.862], ["O", 0.84, 0.2691, 0.7579], ["O", 0.5824, 0.0202, 0.7534], ["Al", 0.3298, 0.863, 0.9459]]}, "definitions": "The barrier for holes is the channel's valence edge less the insulator's, and that for electrons is the insulator's conduction edge less the channel's. By our own rule, the glass's valence edge passes over one filled level for every 20 anions, which in oxides usually puts it 0.2 to 0.7 eV under the highest, and with nitrogen can put it further. Its conduction edge passes over up to as many empty levels that are spread over fewer than ten atoms.", "run_times": ["r²SCAN and HSE06 on the channel's crystal (4 atoms): 11 s on 16 vCPUs (Intel Xeon).", "melt, quench and vibrations of the glass with PET-MAD, 6 runs (112 atoms): 2,189 to 4,916 s each on 4 vCPUs (AMD EPYC).", "r²SCAN relaxation of the glass in the DFT code, 6 runs (112 atoms): 214 to 673 s each on 16 vCPUs (AMD EPYC, Intel Xeon).", "levels of the glass in the DFT code, once with HSE06 and twice with dielectric-dependent PBE0, 6 runs (112 atoms): 176 to 560 s each on 16 vCPUs (AMD EPYC, Intel Xeon).", "melt and quench of the insulator on the channel with PET-MAD, 10 runs (289 atoms): 715 to 1,862 s each on 16 vCPUs (AMD EPYC, Intel Xeon).", "r²SCAN relaxation of the stack in the DFT code, 10 runs (379 atoms): 318 to 769 s each on 16 vCPUs (AMD EPYC, Intel Xeon)."]}